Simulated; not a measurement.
{"film": "amorphous In–Ga–Zn oxide (In:Ga:Zn = 3:1:1)", "defect": "a doubly ionised oxygen vacancy", "series": "Oxygen vacancies in whole cells of amorphous In–Ga–Zn oxides, from film to film", "method": "Plane-wave PAW DFT in our DFT code, at the one k-point (¼, ¼, ¼) and at the film's own fixed lattice. r²SCAN found the structures, with the middle of a smooth cutoff at 330 eV in the searches and then at 540 eV. HSE06, DD-PBE0 and HISS are single points at those structures, at 510 eV. DD-PBE0 has 1/ε∞ = 0.26 of exact exchange, by the film's calculated ε∞, and HISS is a double range-separated hybrid. An even number of electrons was relaxed without spin, and then tested for a lower magnetic state in r²SCAN, but not in the hybrids. \"HSE06, relaxed\" has each structure converged again in HSE06. The search alone was at the k-point (½, ½, ½). A site is named by the metals about its O in the perfect film. A vacancy's site is the O's place that is left over when all O are matched to those by the least movement. The vacancy was relaxed at every O, and again with each near O halfway into it. Further starts came from a learned potential, which relaxed nine hard shakes at every O, and annealed the 16 lowest sites for 16 ps at up to 900 K. The neutral vacancy was relaxed at every O and about the lowest ionised forms, with metals drawn together, but had no anneal of its own, which may raise the level. A neutral form counts only if it keeps its electrons, though one that gives them to the conduction band may lie lower. A minimum or a hop wasn't kept if its atoms that move over 0.5 Å (16 or more, for a neutral form) form a chain across the cell, and so join their own images. A glass can relax for good when it's disturbed. So at low or limiting minima the defect was undone and the film relaxed, and any gain of over 0.05 eV was added back there, and at each minimum that is nearer to that film than to the first. That test can miss a gain, so a low site may still owe some of its depth to one. It can also find a gain that a form hadn't taken, which puts that form too high. A vacancy's O was put back in its own place and in other holes, 24 of them for the lowest sites. A minimum's chain across the cell was counted from the first film. But once the search had ended, up to two refused minima of charge +2 were tested further, if they lay over 0.05 eV under the lowest and had no chain as counted from a film that had relaxed for good. Each was kept if it stayed that low after more tests for a gain, and also after allowing for its change against plain vacancies in a cell four times as large. A gain that those tests found was also added back at any kept minimum that is nearer to its film than to every earlier one. The table's energies are r²SCAN single points at 540 eV on the search's structures. An O's lowest minimum may also be one that the search for hops came upon, and the low sites were searched hardest. The cell's lowest were relaxed again at 540 eV. A linear fit of ours, of the hybrids' energies to interatomic distances, then picked any further minima of charge +2 that a hybrid might put under the lowest, and up to three of those were converged too. One was passed over if it lay in another relaxed film, or if its own or a neighbour's undoing showed a gain in r²SCAN, or by that fit one of over half its depth in a hybrid. No value is the fit's. A formation energy has the Fermi level at the same method's conduction edge, with the atoms at rest, counts O from ½O₂ and H from ½H₂, and has Kumagai and Oba's correction for a charge's images, as the mean over the cell's converged structures at that charge. The level is the Fermi level at which the lowest forms that were found at the two charges tie, wherever they lie in the cell. It's counted from that edge, so one in the gap is negative. Lengths, charges and harmonic wavenumbers are r²SCAN's. In, Ga and Zn count as bonded to O within 2.65, 2.35 and 2.5 Å, and to H within 2.45, 2.2 and 2.25. A bond to O is broken or made if it passes that by 0.15 Å on both sides.", "film's_making": "The film is modelled by 8 cubic, periodic and stoichiometric cells of 168 atoms, with no surface and no hydrogen of their own. A learned potential cooled each from a melt, at 10 K/ps from 1,900 to 700 K, at no pressure. r²SCAN relaxed the cells to zero pressure, though a cube keeps a shear stress of about 1 GPa, and aged them: it put a vacancy (neutral, and +2) or a proton at each O, or a hydride beside each metal atom, relaxed, undid that and relaxed again, and kept any form that was over 0.04 eV lower with no O–O or metal–metal bond. A wider search can still find lower ones. A sputtered or ALD film isn't made so, and its structure may differ.", "known_errors": "In six cells of different compositions, r²SCAN's search for the ionised vacancy went on with more starts at every O, about 65% more hops and a longer anneal at 1,000 K, which lowered the lowest site in two, by 0.05 and 0.15 eV (2 and 10% of the long-range barrier). None of those cells was of lowered density. A minimum that is nearer to several relaxed films than to the first takes the greatest of their gains, which may be too much. At the search's own sites every method takes r²SCAN's gain, which the lowest has in about a third of the cells. Some of a site's depth in a hybrid may be a gain of the film's that r²SCAN lacks. The remaining tests were of defects at single sites in such films. Forms in five compositions were relaxed again in cells eight times as large, in r²SCAN at the lower cutoff and with no new search. Some bare vacancies then gave their electrons to the band, and fell by 0.4 to 1.5 eV (30% of r²SCAN's gap or more), so the small cell can hold forms that a film wouldn't. They were all three neutral ones whose filled level lay within 0.3 eV of the conduction edge, three of 13 from there to 0.7, and seven of nine at +1 within 0.6, but none of 13 deeper forms. With electrons kept at the defect, 39 levels moved by 0.05 eV (root mean square; 4% of that gap), and 81 formation energies by 0.06, but 20 others, in which more than five atoms move over 0.5 Å, by 0.18 (15%). At the same structures, 16 r²SCAN levels differed in VASP by 0.04 eV, and 40 formation energies by 0.07 (root mean squares; 3 and 5% of the gap). From each method's conduction edge, 29 levels lay on average 0.57 eV higher in r²SCAN than in the RPA with G₀W₀'s edge, and 0.40 higher in HSE06 (19 and 14% of G₀W₀'s gap). DD-PBE0's and HISS's differed from the RPA's by 2 and 5% of it (root mean squares), though their gaps are 17% wider.", "lab_check": "We found no measured thermodynamic level or formation energy of this defect in an amorphous film, so those and their trends with composition are unchecked. In crystalline ZnO, each method makes the vacancy deep, with no stable +1 charge, as is observed. Its filled level's depth there was 32% (1.0 eV) less than its absorption peak's energy in HSE06, which misses our bar of 0.8 eV, and 9 to 11% less in DD-PBE0 and HISS. With no bar set, 53 neutral vacancies' filled levels in amorphous InGaZnO₄ were compared with the mean optical depths of states in two sorts of transistor, which were put down to vacancies only by comparison with DFT. On average HSE06's were 17 and 31% too shallow, DD-PBE0's 36 and 13% too deep, and HISS's within 15%. HSE06's gap of amorphous InGaZnO₄ is 21% under measured ones, and DD-PBE0's and HISS's are 8 to 9% over.", "cell": {"name": "cell 8", "atoms": "In42 Ga14 Zn14 O98", "side_Å": 12.97, "film's_density_g/cm³": 6.27, "defects_per_cm³": "5e+20"}, "table_in_r²SCAN": {"columns": "the O that was taken out and its metals; after a plain relaxation, the O whose place is vacant, the furthest move of an atom in Å and the energy; and the energy of the lowest minimum that was found with the first O's place vacant. Energies are in eV, over the table's lowest.", "rows": ["70 In3 70 1.2 2.08 2.08", "71 In3Ga 91 2.6 0.85 none", "72 In4 72 0.9 2.24 1.82", "73 In2Zn 73 1.3 2.09 2.09", "74 In3 74 0.7 1.62 1.40", "75 In2GaZn 75 0.6 0.80 0.80", "76 In2GaZn 76 1.0 2.16 2.16", "77 InGa2 77 0.9 1.85 1.85", "78 In3Zn 78 0.7 3.08 3.08", "79 In2Zn2 79 0.8 1.16 1.16", "80 In2Ga2 80 0.7 2.53 2.53", "81 In3Ga 81 1.1 2.76 2.76", "82 In2GaZn2 82 0.5 1.55 1.55", "83 In3 83 1.2 1.22 1.22", "84 In2GaZn 84 0.5 1.20 1.20", "85 In3 85 0.7 2.17 2.17", "86 In3 86 1.0 1.94 1.79", "87 In3 87 0.7 1.97 1.67", "88 In3Ga 103 2.6 0.99 2.13", "89 In2Zn2 89 0.4 0.49 0.49", "90 In3 90 0.6 0.45 0.21", "91 InGa2 91 1.2 0.22 0.02", "92 In2Ga 92 1.1 1.19 1.19", "93 In2Ga 93 0.7 2.44 2.44", "94 In3 159 2.9 1.23 none", "95 InZn3 95 0.7 1.06 0.75", "96 In2Zn2 96 0.4 3.35 2.66", "97 In3Zn 97 0.8 2.57 2.57", "98 In3 159 1.9 1.23 none", "99 In2Zn2 99 0.9 1.01 0.90", "100 In4 100 0.8 1.80 1.55", "101 In2Ga 101 0.6 3.00 3.00", "102 In3Zn 102 0.8 2.54 2.54", "103 InGa2 103 1.1 0.99 0.96", "104 In2Zn2 104 0.4 2.08 2.06", "105 In2Zn3 105 0.5 0.57 0.48", "106 In2Ga2 106 0.5 1.63 1.33", "107 InGaZn 158 2.1 1.68 2.19", "108 In2Zn2 108 0.6 2.05 1.43", "109 In2Zn2 109 1.0 1.71 1.64", "110 In2Zn2 110 0.7 1.82 1.82", "111 In4 111 0.5 1.78 1.68", "112 In3Ga 112 1.3 2.02 2.02", "113 In2GaZn 113 0.8 0.99 0.91", "114 In2Ga2 114 1.0 2.46 2.46", "115 In2GaZn 91 1.9 0.05 none", "116 In3 116 0.9 1.38 1.20", "117 InGa2 117 1.2 1.97 1.97", "118 InZn2 105 3.2 0.57 none", "119 In3Zn 119 1.1 2.75 2.68", "120 InGaZn2 120 0.6 2.00 2.00", "121 InGa2 121 1.3 1.85 1.85", "122 In2GaZn 122 0.8 2.84 2.64", "123 In4 128 1.5 3.16 none", "124 In3Ga 124 0.8 2.12 0.85", "125 InGa2 129 2.0 0.63 2.24", "126 In3Zn 126 1.1 1.97 1.88", "127 In2Ga2 139 1.9 2.61 none", "128 In4 128 1.1 2.44 1.57", "129 InGa 129 1.0 0.66 0.63", "130 In2Zn 130 1.2 1.52 1.52", "131 InGaZn 131 1.0 1.70 1.30", "132 In2Zn 132 0.9 2.50 1.46", "133 In2GaZn 105 1.5 0.50 1.50", "134 In3 134 0.7 2.01 2.01", "135 In2Zn 135 0.5 2.18 2.18", "136 In3 136 0.9 1.59 1.52", "137 In3Ga 165 2.5 0.11 2.69", "138 InGaZn 138 0.7 1.65 1.49", "139 InGa2Zn 139 0.9 2.31 2.22", "140 In3 90 2.7 0.45 3.33", "141 In3Ga 141 0.7 1.86 1.76", "142 In3Ga 142 0.6 2.48 1.71", "143 In2Ga 143 0.9 2.20 2.00", "144 In2Ga 144 1.2 2.21 2.20", "145 In3Zn 89 2.9 0.49 1.58", "146 In2Ga 146 1.0 2.96 2.96", "147 In2GaZn 147 1.3 2.45 2.13", "148 InGa2 148 0.7 0.00 0.00", "149 In4 149 0.5 2.49 2.25", "150 In3 150 1.6 2.68 2.68", "151 InGa3 151 0.5 1.36 1.36", "152 In4 152 0.7 1.85 1.85", "153 In3Zn 153 0.9 1.63 1.60", "154 In4 154 0.8 1.95 1.79", "155 InGaZn 155 0.4 2.85 2.18", "156 InGaZn 156 1.0 2.58 2.33", "157 In2GaZn 157 0.8 3.32 3.18", "158 In4 158 1.0 1.68 1.68", "159 In3 159 0.9 1.23 1.14", "160 In2Zn 160 0.8 2.05 1.53", "161 In4 162 2.5 2.09 none", "162 In3Zn 162 0.7 2.09 2.09", "163 In2Ga2 163 1.1 2.59 2.58", "164 InGaZn 164 0.9 0.89 0.70", "165 InGaZn 165 1.6 0.11 0.11", "166 In3Zn 166 1.7 1.80 0.36", "167 InGaZn 167 1.0 0.33 0.17"], "after_a_plain_relaxation": {"mean_eV": 1.74, "standard_deviation_eV": 0.81, "mean_by_metals_eV": {"InGa2": "1.07 at 7 sites", "InGaZn": "1.47 at 8 sites", "In3": "1.55 at 15 sites", "In2GaZn": "1.59 at 9 sites", "In3Ga": "1.65 at 8 sites", "In2Zn2": "1.71 at 8 sites", "In2Zn": "2.07 at 5 sites", "In3Zn": "2.10 at 9 sites", "In4": "2.15 at 10 sites", "In2Ga": "2.33 at 6 sites", "In2Ga2": "2.36 at 5 sites"}}}, "cell's_gap_eV": {"r²SCAN": 0.95, "HSE06": 2.0, "DD-PBE0": 2.79, "HISS": 2.9, "HSE06, relaxed": 2.06}, "lowest_at_charge_+2": [{"site": "O 148 (InGa2)", "its_metals_in_the_perfect_film_(and_how_many_O_each_has)": "Ga at 1.85 Å (5 O), Ga at 1.95 Å (6 O), In at 2.16 Å (5 O)", "film's_change": {"furthest_move": "O by 0.74 Å", "move_over_0.5_Å": "1 O, 1 In and 1 Zn", "bonds_broken": "2 Zn–O", "bonds_made": "1 In–O"}, "atoms_within_3.5_Å_xyz": "Ga -1.42 1.31 0.79; O -1.82 -0.82 -0.93; Ga -0.67 0.08 -2.10; O -0.85 0.19 2.11; O -1.22 1.81 -1.01; O 2.59 0.06 0.19; O 1.00 1.03 -2.41; In 1.95 -1.86 0.84; O 0.33 -2.97 0.02; O 0.21 -1.62 -2.58; O 1.36 2.77 0.23; In 2.88 -0.15 -1.85; In -1.32 -2.77 -1.58", "formation_energy_eV": {"r²SCAN": 1.15, "HSE06": 1.17, "DD-PBE0": 1.86, "HISS": 2.02, "HSE06, relaxed": 1.23}}, {"site": "O 91 (InGa2)", "its_metals_in_the_perfect_film_(and_how_many_O_each_has)": "Ga at 1.96 Å (5 O), Ga at 1.98 Å (6 O), In at 2.11 Å (6 O)", "film's_change": {"furthest_move": "O by 1.20 Å", "move_over_0.5_Å": "4 O and 1 Zn", "bonds_broken": "1 In–O and 1 Zn–O", "bonds_made": "2 In–O, 1 Ga–O and 1 Zn–O"}, "atoms_within_3.5_Å_xyz": "O -0.29 -1.44 0.92; O -1.20 1.15 -0.73; Ga -1.10 1.47 1.06; Ga 1.42 -0.78 1.47; In -1.73 -0.87 -1.03; O 0.52 1.03 1.93; O 1.65 2.16 -0.64; O 2.18 -0.83 -1.79; Ga 2.80 0.68 -0.93; O 2.95 0.20 0.86; O -2.53 0.42 1.74; O -0.50 -1.95 -2.37; Zn -2.07 -1.52 1.82; In 0.03 2.41 -2.06; Ga 0.81 -0.85 -3.04; O 0.02 0.77 -3.33; O 2.19 -2.55 0.78", "formation_energy_eV": {"r²SCAN": 1.17, "HSE06": 1.18, "DD-PBE0": 1.87, "HISS": 2.02, "HSE06, relaxed": 1.25}}, {"site": "O 91 (InGa2)", "its_metals_in_the_perfect_film_(and_how_many_O_each_has)": "Ga at 1.96 Å (5 O), Ga at 1.98 Å (6 O), In at 2.11 Å (6 O)", "film's_change": {"furthest_move": "O by 1.24 Å", "move_over_0.5_Å": "3 O, 1 Zn and 1 In", "bonds_broken": "1 In–O and 1 Zn–O", "bonds_made": "2 In–O and 2 Zn–O"}, "atoms_within_3.5_Å_xyz": "O -0.38 -1.38 0.85; O -1.26 1.32 -0.77; Ga 1.37 -0.69 1.39; In -1.68 -0.70 -1.06; O 0.47 1.09 1.85; Ga -1.15 1.61 1.04; O 1.64 2.19 -0.70; O 2.10 -0.79 -1.79; O 2.91 0.29 0.82; Ga 2.80 0.71 -0.99; O -2.53 0.52 1.72; Zn -2.06 -1.40 1.86; O -0.55 -1.97 -2.36; In 0.05 2.43 -2.14; Ga 0.78 -0.88 -3.06; O 2.16 -2.43 0.75; O -0.06 0.73 -3.33", "formation_energy_eV": {"r²SCAN": 1.25, "HSE06": 1.3, "DD-PBE0": 1.99, "HISS": 2.16, "HSE06, relaxed": 1.35}, "notes": ["Here or in a minimum beside it the film itself has relaxed for good, for which 0.05 eV, from the search, was added to every method's energy."]}], "lowest_at_charge_0,_from_225_starts": [{"site": "O 70 (In3)", "trapped_electrons": {"of_the_highest_filled_level": "In with 3 O has 20% (and gains 0.77 e), In with 4 O has 9% (and gains 0.35 e)", "closest_of_those_metals": "In–In at 2.93 Å, against 3.53 in the perfect film"}, "film's_change": {"furthest_move": "In by 0.47 Å"}, "atoms_within_3.5_Å_xyz": "In -1.07 1.14 0.24; In 1.69 0.54 1.02; In -0.64 -2.18 -0.93; O 0.26 -2.47 0.93; O 2.55 -1.04 -0.12; O -1.96 1.69 -1.54; O -3.07 0.73 1.10; O -1.78 -1.35 -2.56; O -0.95 3.16 0.88; O -2.44 -2.38 0.39", "formation_energy_eV": {"r²SCAN": 2.74, "HSE06": 2.54, "DD-PBE0": 2.57, "HISS": 2.93, "HSE06, relaxed": 2.53}}, {"site": "O 132 (In2Zn)", "trapped_electrons": {"in_a_bond_whose_level_is_mixed_with_r²SCAN's_highest_valence_state,_or_lies_under_it": "In with 3 O (and gains 0.61 e), Zn with 3 O (and gains 0.36 e)", "closest_of_those_metals": "In–Zn at 2.67 Å, against 3.30 in the perfect film"}, "film's_change": {"furthest_move": "In by 0.47 Å"}, "atoms_within_3.5_Å_xyz": "In 0.53 -0.38 1.40; Zn 0.33 -1.02 -1.19; In -1.18 1.44 -0.11; O 0.59 2.72 0.01; O -2.96 0.32 -0.36; O 1.24 1.28 2.50; O -1.02 -1.03 2.72; O -1.07 -1.40 -2.56; O 0.39 -2.99 -0.83; O 1.79 -0.75 -2.49; O 2.04 -1.72 1.69; O -1.82 1.87 1.82", "formation_energy_eV": {"r²SCAN": 2.79, "HSE06": 2.67, "DD-PBE0": 2.7, "HISS": 3.14, "HSE06, relaxed": 2.67}}], "level_(+2/0)_from_the_conduction_edge_eV": {"r²SCAN": 0.8, "HSE06": 0.68, "DD-PBE0": 0.35, "HISS": 0.46, "HSE06, relaxed": 0.65}, "methods_agree_on_its_sign": true, "notes": ["The defect was undone at 39 minima of charge +2, and gains of up to 0.15 eV were added back at 27 of all 454."], "run_times": ["rough r²SCAN relaxations of a search, in our DFT code, 121 runs (167 atoms): 184 to 1,514 s each on 4 vCPUs (AMD EPYC, Intel Xeon).", "relaxations with a learned potential, and not DFT, 2 runs (167 atoms): 97 s each on one shared H100.", "anneals by molecular dynamics, and relaxations with a learned potential, and not DFT, 2 runs (167 atoms): 183 to 199 s each on one shared H100.", "r²SCAN single points at the search's sites, with the search for lower states, in our DFT code, 6 runs (167 atoms): 2,819 to 12,824 s each on 8 vCPUs (AMD EPYC, Intel Xeon).", "r²SCAN relaxation and single point, in our DFT code, 11 runs (167 to 168 atoms): 214 to 1,612 s each on 8 vCPUs (AMD EPYC, Intel Xeon).", "single points in HSE06, DD-PBE0, HISS, with the search for lower states, in our DFT code, 14 runs (167 atoms): 41 to 67 s each on one H100.", "HSE06 relaxation and single point, in our DFT code, 7 runs (167 atoms): 22 to 34 s each on one H100.", "single points in HSE06, DD-PBE0, HISS, with the search for lower states, in our DFT code (168 atoms): 39 s on one H200.", "HSE06 relaxation and single point, in our DFT code (168 atoms): 23 s on one H200.", "rough r²SCAN relaxations of a search, in our DFT code (168 atoms): 62 s on 8 vCPUs (AMD EPYC).", "single points in r²SCAN, HSE06, DD-PBE0, HISS, with the search for lower states, in our DFT code (168 atoms): 119 s on one H200.", "single points in HSE06, with the search for lower states, in our DFT code (168 atoms): 42 s on one H200.", "the whole cell's rough r²SCAN force constants, by finite differences, in our DFT code, 15 runs (167 atoms): 6,325 to 26,513 s each on 4 vCPUs (AMD EPYC, Intel Xeon).", "single points in HSE06, DD-PBE0, HISS, with the search for lower states, in our DFT code, 8 runs (167 atoms): 604 to 2,447 s each on 16 vCPUs (AMD EPYC, Intel Xeon).", "HSE06 relaxation and single point, in our DFT code, 3 runs (167 atoms): 387 to 1,489 s each on 16 vCPUs (AMD EPYC, Intel Xeon).", "r²SCAN saddle search and single point, in our DFT code, 12 runs (167 atoms): 228 to 488 s each on 8 vCPUs (AMD EPYC, Intel Xeon).", "HSE06 saddle search and single point, in our DFT code, 6 runs (167 atoms): 30 to 41 s each on one H100.", "HSE06 saddle search and single point, in our DFT code, 6 runs (167 atoms): 657 to 2,626 s each on 16 vCPUs (AMD EPYC, Intel Xeon).", "the whole cell's rough r²SCAN force constants, by finite differences, in our DFT code, 4 runs (167 atoms): 149 to 215 s each on one H100.", "the molecule O₂ in each method, in our DFT code (2 atoms): 46 s on one H200."]}